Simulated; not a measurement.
{"formula": "BaCeI2Br2", "space_group": "C2/c", "property": "orbital make-up of the electronic states", "method": {"name": "r²SCAN+U (U = 1 eV on Ce), with Löwdin's projections of the states", "program": "dft", "known_error": "We haven't tested it with a U on an f shell, and without a U another choice of orbitals often changes a share by 10 to 60% of itself, and typically moves a centre by 0.1 eV, or by 0.3 for an early metal's d and 0.7 for a metal's p."}, "notes": ["The DFT code projects the states on free atoms' orbitals, made orthogonal by Löwdin's method, and our own script averages over energy, so counts and shares are approximate.", "A shell's centre is the mean energy of the middle 80% of its filled states, over all its element's atoms, and its marks are the means around their 10% and 90% points. Its count includes its share of the bonds, so a formally empty shell has one too.", "Energies are from the valence-band top, and states are counted down to −12 eV, or −17 for Ba 5p, Ce 5d, I 5p and Br 4p. A shell may have gaps between its marks, so its centre is a mean and needn't be a level. Weight in a distant band can pull a mark far out, and the centre too.", "The U lowers the filled states of the shell that it acts on and raises the empty ones, so these figures depend on its size.", "The shares of the highest filled and the lowest empty state are means over any states that are degenerate with them. Those within 0.3 eV can differ, since a flatter band nearby can outweigh that state.", "The rest of the states lies in shells that aren't named, such as most elements' outer s, or in no orbital, as between the atoms. Most metals' empty p shells aren't projected on, so their neighbours' counts and shares take in part of that weight.", "The empty d shell of Ba is projected on for the shares, and not for the counts.", "The d shells of Ba and Ce are wide enough to take in part of the neighbours' states, so their weight in the filled states can be too high.", "The remaining notes are on the crystal's structure and ground state.", "In our tests on UO₂, CeO₂ and CeF₃, the gap in r²SCAN+U was about 1 to 3 eV too narrow (against the measured gaps in Chen and Kaltsoyannis, J. Phys. Chem. C 126, 11426, 2022; Lukens et al., Chemical Science, 2023; and Itoh et al., Journal of Luminescence, 2009).", "r²SCAN+U can choose the wrong magnetic order, or give one to a crystal that really has none."], "caution": "The crystal's structure or ground state is in some doubt; see the notes after the results.", "values": {"filled_shells": {"Ba 5p": {"electrons_per_atom": 5.8, "centre_eV": -15.5, "lower_mark_eV": -15.7, "upper_mark_eV": -14.9}, "Ce 5d": {"electrons_per_atom": 1.7, "centre_eV": -3.8, "lower_mark_eV": null, "upper_mark_eV": -0.5}, "Ce 4f": {"electrons_per_atom": 1.4, "centre_eV": -0.99, "lower_mark_eV": -1.8, "upper_mark_eV": -0.1}, "I 5p": {"electrons_per_atom": 5.5, "centre_eV": -4.52, "lower_mark_eV": -5.7, "upper_mark_eV": -3.8}, "Br 4p": {"electrons_per_atom": 5.6, "centre_eV": -5.4, "lower_mark_eV": -6.2, "upper_mark_eV": -4.3}}, "shares_within_0.3_eV_of_the_valence_band_top_percent": {"Ce 4f": 61, "Ce 5d": 33, "Ba 5d": 1, "I 5p": 1, "Br 4p": 1, "the rest": 3}, "shares_within_0.3_eV_of_the_conduction_band_bottom_percent": {"Ce 4f": 90, "Ce 5d": 8, "the rest": 1}, "shares_of_the_highest_filled_state_percent": {"Ce 4f": 88, "Ce 5d": 9, "the rest": 2}, "shares_of_the_lowest_empty_state_percent": {"Ce 4f": 84, "Ce 5d": 12, "Ba 5d": 1, "the rest": 2}}, "structure": {"cell": {"a": 10.246, "b": 14.973, "c": 7.297, "beta": 124.58}, "sites": [["Ba", "4e", 0, 0.1259, 0.25], ["Ce", "4e", 0, 0.5002, 0.25], ["I", "8f", 0.1169, 0.3211, 0.5955], ["Br", "8f", 0.2064, 0.0535, 0.7673]], "relaxed_in": "r²SCAN+U (U = 1 eV on Ce)", "starting_structure": "a calculated one, made by putting other elements into a structure from the Materials Project or the Crystallography Open Database and relaxing it with the learned potential PET-OMat"}, "ground_state": {"method": "r²SCAN+U", "program": "dft", "energy_above_hull_meV_per_atom": 2, "magnetic_order": "antiferromagnetic"}, "notes_on_the_results": {"notes": ["Part of Ce 5d lies far down, among the s bands, which pull its lower mark down to −8.2 eV, so that isn't given as a value.", "The highest energy at which Ba 5p holds most of the states is −15.35 eV, and the next band begins 0.60 eV above that.", "These states are calculated without spin–orbit coupling, which would split Ba 5p, Br 4p, Ce 4f and I 5p.", "The remaining notes are on the crystal's structure and ground state.", "One compound that might be among its lowest competing phases, Ba₉Ce₆Br₃₄ (structure by analogy, space group I4/m, with 49 atoms in its primitive cell), went uncalculated, so the energy above the hull may be too low.", "The electrons with a U may settle in several states, and this is the lowest that a search found in this cell.", "The ground state's band edges weren't searched for again with spin–orbit coupling, so its gap with that may be too wide."]}, "run_times": {"this_property": ["r²SCAN+U single point with density of states, 2 runs (24 atoms, 75 k-points, 280-point k-mesh for the density of states, spin-polarised): 8.8 to 9.9 min each on 16 vCPUs (Intel Xeon).", "Of these, the runs added for the analysis of the shells (methods run: r²SCAN+U) used 2.6 vCPU-hours.", "Of these, the runs added for the analysis of the band edges (methods run: r²SCAN+U) used 2.3 vCPU-hours.", "A calculation may also rest on runs that weren't added for it."]}}